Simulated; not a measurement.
{"formula": "AgAu4ZnAl2", "space_group": "R-3m", "property": "electric field gradients and quadrupole couplings", "method": {"name": "r²SCAN", "program": "dft", "known_error": "These runs use's own PAW data, which differ from the ground state's."}, "notes": ["The gradients are for atoms at rest. Vzz is the tensor's principal value of largest size. A coupling is the size of eQVzz/h, for the isotope's tabulated quadrupole moment Q (Stone, IAEA, INDC(NDS)-0833, 2021). A site's number counts its element's sites in the structure's order.", "Spin–orbit coupling is left out, which can move the gradients at and beside Au. In our tests it moved some heavy elements' by next to nothing, and Bi's in Bi₂Se₃ by over half."], "caution": "Some of these results are doubtful; see the notes after them.", "values": {"sites": {"Ag": {"Vzz_1e21_V_per_m2": 0.78, "asymmetry": 0.0}, "Au1": {"Vzz_1e21_V_per_m2": -0.55, "asymmetry": 0.0, "Vzz_axis": "along c (along its bonds to Ag and Al)", "isotope": "197Au", "quadrupole_coupling_size_MHz": 7.23, "highest_NQR_line_MHz": 3.62}, "Au2": {"Vzz_1e21_V_per_m2": 3.05, "asymmetry": 0.0, "Vzz_axis": "along c (along its bonds to Al and Zn)", "isotope": "197Au", "quadrupole_coupling_size_MHz": 40.4, "highest_NQR_line_MHz": 20.2}, "Zn": {"Vzz_1e21_V_per_m2": -0.96, "asymmetry": 0.0, "isotope": "67Zn", "quadrupole_coupling_size_MHz": 2.85, "highest_NQR_line_MHz": 0.854}, "Al": {"Vzz_1e21_V_per_m2": 0.42, "asymmetry": 0.0, "isotope": "27Al", "quadrupole_coupling_size_MHz": 1.48, "highest_NQR_line_MHz": 0.445}}}, "structure": {"cell": {"a": 4.5, "c": 22.254}, "sites": [["Ag", "3a", 0, 0, 0], ["Au", "6c", 0, 0, 0.1306], ["Au", "6c", 0, 0, 0.3817], ["Zn", "3b", 0, 0, 0.5], ["Al", "6c", 0, 0, 0.2537]], "relaxed_in": "r²SCAN", "starting_structure": "a calculated one from the Alexandria database"}, "ground_state": {"method": "r²SCAN", "program": "dft", "energy_above_hull_meV_per_atom": 50, "magnetic_order": "none"}, "notes_on_the_results": {"notes": ["At Au1, a coarser mesh of k-points changes the gradient by 9%.", "By Löwdin's projections in the DFT code, Au1's d orbitals hold 9.70 electrons, and dxy + dx²−y² − (dxz + dyz)/2 − dz² is +0.01, with z along the axis of Vzz; Au2's d orbitals hold 9.68 electrons, and dxy + dx²−y² − (dxz + dyz)/2 − dz² is −0.02, with z along the axis of Vzz. These counts move charge from anions to cations, so they compare only between sites with like neighbours, and to about 0.03 electron. A positive imbalance makes Vzz more positive, but uneven p orbitals, which aren't counted, often outweigh it.", "The gradient at Au1 and Au2 is less sure than the known error says. Those of linear gold(I) were 11 to 38% too small, and those of square-planar gold(III) up to 1.9 mm/s off, most of all where the measured one is near zero.", "At Ag, Zn and Al, a coarser mesh of k-points may change the gradient by up to a quarter, or by 0.04 × 10²¹ V/m² where it is small."]}, "run_times": {"this_property": ["r²SCAN single point with electric field gradients (8 atoms, 2,916 k-points): 94 s on 4 vCPUs (Intel Xeon).", "r²SCAN single point with electric field gradients on a coarser k-mesh as a check (8 atoms, 1,372 k-points): 17 s on 4 vCPUs (Intel Xeon).", "r²SCAN single point (8 atoms, 864 k-points): 22 s on 4 vCPUs (AMD EPYC).", "Together these used 8.9 vCPU-minutes."]}}